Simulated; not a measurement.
{"formula": "Cs4Au2HBr", "space_group": "P2/m", "property": "refractive index and optical absorption", "method": {"name": "r²SCAN+rVV10 by independent particles, moved to HSE06's gap, without excitons, local fields, phonons or spin–orbit coupling", "program": "dft", "known_error": "In our tests on 54 crystals with direct gaps over 1.2 eV, it missed the refractive index measured below the gap by 3% on average, while Abbe numbers were about a quarter too high, and absorption near the edge was often only half the measured."}, "notes": ["If p, d or f levels of Au form a band edge, spin–orbit coupling mixes them, which can brighten a weak or forbidden transition, though not one that parity forbids, and can shrink the spread between polarisations.", "The onsets share the error of HSE06's gap. In our tests on 150 semiconductors to which it gave 1 to 4 eV, HSE06 missed the measured gap by 0.3 eV on average, and was up to about 1 eV too narrow in ionic ones.", "The remaining notes are on the crystal's structure and ground state.", "In our tests on compounds of Rh, Ir, Pd, Pt or Au with oxygen or a halogen, the gap in r²SCAN+rVV10 was typically 30 to 50% narrower than HSE06's, which may itself be too wide."], "caution": "Some of these results are doubtful; see the notes after them.", "structure": {"cell": {"a": 8.559, "b": 4.926, "c": 8.663, "beta": 109.06}, "sites": [["Cs", "2m", 0.2298, 0, 0.731], ["Cs", "2n", 0.2368, 0.5, 0.26], ["Au", "1a", 0, 0, 0], ["Au", "1e", 0.5, 0.5, 0], ["H", "1f", 0, 0.5, 0.5], ["Br", "1g", 0.5, 0, 0.5]], "relaxed_in": "r²SCAN+rVV10", "starting_structure": "a calculated one from the Alexandria database"}, "values": {"refractive_index_at_long_wavelengths": 1.89, "electronic_permittivity": 3.56, "refractive_index_at_589_nm": 1.99, "refractive_index_at_589_nm_by_polarisation": {"at 6° from c": 1.98, "along b": 1.99, "nearly perpendicular to the bc plane": 2.0}, "birefringence_at_long_wavelengths": 0.006, "birefringence_at_589_nm": 0.016, "abbe_number": 9.8, "onset_of_direct_absorption_at_1_per_μm_eV": 2.91, "onset_above_band_gap_eV": 0.04, "onset_of_direct_absorption_at_10_per_μm_eV": 3.89, "direct_absorption_at_589_nm_per_μm": 0, "efficiency_of_an_ideal_solar_cell_0.5_μm_thick_by_direct_absorption_percent": 5.5}, "ground_state": {"method": "r²SCAN+rVV10", "program": "dft", "energy_above_hull_meV_per_atom": 87, "magnetic_order": "none"}, "notes_on_the_results": {"notes": ["Every transition is moved up by 0.53 eV, which makes the least direct gap 2.89 eV, as in HSE06. The band gap in HSE06 is 2.87 eV, and without phonons nothing is absorbed between the two.", "The transition across r²SCAN+rVV10's least direct gap, at Γ, is weak: its Kane energy 2|p|²/m is 0.95 eV, as a mean over polarisations. The first transition at that point whose mean Kane energy is 1 eV or more lies 0.99 eV higher.", "Some polarisation reaches 1 per μm at 2.90 eV, and at 3.04 eV all of them do, a spread of 0.14 eV. The first polarisation lies at 35° from a and the last at 6° from c, 81° apart.", "Up to 10 eV, the mean ε₂, smoothed by 0.1 eV, has peaks of 3.9 at 4.3 eV, 5.6 at 5.2 eV and 3.6 at 6.1 eV.", "Sunlight (AM1.5G) offers 2.6 mA/cm² above the band gap of 2.87 eV, of which a film 500 nm thick on a mirror, with no reflection at its front, absorbs 2.3. With only the radiative loss of a perfect absorber with that gap, a film's efficiency would be 5.5%.", "Spin–orbit coupling, which is left out, narrows the least direct gap by 0.05 eV, and may move the onsets by as much."]}, "run_times": {"this_property": ["HSE06 single point with band energies (8 atoms, 45 k-points, bands at 7 k-points): 20 s on 16 vCPUs (Intel Xeon).", "r²SCAN+rVV10 single point with independent-particle optics (8 atoms, 54 k-points, 99 bands, k·p interpolation between the k-points): 65 s on 4 vCPUs (Intel Xeon).", "r²SCAN+rVV10 single point with independent-particle optics (8 atoms, 54 k-points, 1 k-point for the optics, 19 empty bands): 40 s on 4 vCPUs (Intel Xeon).", "Together these used 12 vCPU-minutes."]}}